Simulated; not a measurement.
{"series": "Fluorite oxides with 2 N on anion sites and 1 anion vacancy, in a cell of 32 formula units, as a (001) film at -2% strain", "what_changes": "the host", "about": "These values are gathered from the members' own records, and the series may have further members that aren't given here. A pair of members is compared in the methods that have both. The methods disagree on it if two put it in opposite orders, each by more than any stated margin, and it's otherwise too close to tell if one is within that margin. Signs are counted likewise. A percentage is null where the mean size is within the margin. Agreement between methods doesn't show that they're right.", "quantities": [{"quantity": "the monoclinic (P2₁/c) phase's energy over that of the polar phase in the film's named orientation, in meV per formula unit", "methods_and_checks": ["DFT, from structures that the learned potential PET-MAD proposed. Each semilocal functional has its own relaxations, and any other method is a single point on those of r²SCAN+rVV10. A film is a bulk cell, strained from its own composition's stress-free polar phase. This phase takes its lowest orientation on that plane in r²SCAN+rVV10, while the polar one that it's set against isn't turned. The other methods mostly keep that orientation, which needn't be their lowest. The nearest checks against measurements follow, for r²SCAN+rVV10. The tetragonal phase's energy over the monoclinic's at 0 K, against the heats of that change in hot HfO2 and ZrO2: 28% too high on 2 values (mark 30%); the change is 98% off. This missed our marks. Whether the dopants with which one lab found a high remanent polarisation (Y, La, Sr, Ba, Nd, Sm and Er) favour polar over monoclinic HfO2, at 6.25%, more than those with a low one (Al, Ga, In, Mg, Co and Ni): 42 of 42 pairs go the right way. This met our marks. The order within either group wasn't tested. Which way HfO2's phases move with more Y, Sr, Ba, Mg or Ce, against experiment: 5 of 6 go the right way. This met our marks. The wrong one is Mg's."], "members": [{"member": "Hf0.5Zr0.5O2", "r²SCAN+rVV10": -37.1, "r²SCAN": -52.6, "PBEsol": -50.6, "LDA": -38.8, "HSE06": -58.5}, {"member": "HfO2", "r²SCAN+rVV10": -40.6, "r²SCAN": -56.5, "PBEsol": -54.0, "LDA": -43.1, "HSE06": -60.9}, {"member": "ZrO2", "r²SCAN+rVV10": -28.7, "r²SCAN": -43.6, "PBEsol": -43.2, "LDA": -29.5, "HSE06": -53.0}], "agreement": {"margin": 2.0, "all methods": {"on_each_member's_sign": {"agree": 3, "disagree": 0}, "on_each_pair's_order": {"agree": 3, "disagree": 0}}, "r²SCAN against r²SCAN+rVV10": {"on_each_member's_sign": {"agree": 3, "disagree": 0}, "on_each_pair's_order": {"agree": 3, "disagree": 0}, "mean_difference": -15.4, "mean_absolute_difference_as_percent_of_the_mean_size": 43.5, "mean_absolute_difference_in_changes_between_members_as_percent_of_their_mean_size": 8.4}, "PBEsol against r²SCAN+rVV10": {"on_each_member's_sign": {"agree": 3, "disagree": 0}, "on_each_pair's_order": {"agree": 3, "disagree": 0}, "mean_difference": -13.8, "mean_absolute_difference_as_percent_of_the_mean_size": 38.9, "mean_absolute_difference_in_changes_between_members_as_percent_of_their_mean_size": 9.2}, "LDA against r²SCAN+rVV10": {"on_each_member's_sign": {"agree": 3, "disagree": 0}, "on_each_pair's_order": {"agree": 3, "disagree": 0}, "mean_difference": -1.67, "mean_absolute_difference_as_percent_of_the_mean_size": 4.7, "mean_absolute_difference_in_changes_between_members_as_percent_of_their_mean_size": 14.3}, "HSE06 against r²SCAN+rVV10": {"on_each_member's_sign": {"agree": 3, "disagree": 0}, "on_each_pair's_order": {"agree": 3, "disagree": 0}, "mean_difference": -22.0, "mean_absolute_difference_as_percent_of_the_mean_size": 62.0, "mean_absolute_difference_in_changes_between_members_as_percent_of_their_mean_size": 33.6}}}, {"quantity": "the tetragonal (P4₂/nmc) phase's energy over that of the polar phase in the film's named orientation, in meV per formula unit", "methods_and_checks": ["DFT, from structures that the learned potential PET-MAD proposed. Each semilocal functional has its own relaxations, and any other method is a single point on those of r²SCAN+rVV10. A film is a bulk cell, strained from its own composition's stress-free polar phase. This phase takes its lowest orientation on that plane in r²SCAN+rVV10, while the polar one that it's set against isn't turned. The other methods mostly keep that orientation, which needn't be their lowest. The nearest checks against measurements follow, for r²SCAN+rVV10. The tetragonal phase's energy over the monoclinic's at 0 K, against the heats of that change in hot HfO2 and ZrO2: 28% too high on 2 values (mark 30%); the change is 98% off. This missed our marks. Whether the dopants with which one lab found a high remanent polarisation (Y, La, Sr, Ba, Nd, Sm and Er) favour polar over monoclinic HfO2, at 6.25%, more than those with a low one (Al, Ga, In, Mg, Co and Ni): 42 of 42 pairs go the right way. This met our marks. The order within either group wasn't tested. Which way HfO2's phases move with more Y, Sr, Ba, Mg or Ce, against experiment: 5 of 6 go the right way. This met our marks. The wrong one is Mg's."], "members": [{"member": "Hf0.5Zr0.5O2", "note": "Its own record lists a doubt. Of the Hf and Zr that could have eight bonds in the tetragonal cell, fewer keep them in r²SCAN (54%) than in r²SCAN+rVV10 (79%). So that cell has distorted there, and part of the difference between the functionals is one of structure.", "r²SCAN+rVV10": 20.6, "PBEsol": 19.3, "LDA": 3.1, "HSE06": 22.7}, {"member": "HfO2", "note": "Its own record lists a doubt. The cell that is listed as tetragonal is so only on average. It has distorted with the cell's own period, and only 54% of the Hf and Zr that could have eight bonds keep them. An undistorted tetragonal phase would lie higher.", "r²SCAN+rVV10": 47.8, "r²SCAN": 49.4, "PBEsol": 44.2, "LDA": 38.5, "HSE06": 38.9}, {"member": "ZrO2", "r²SCAN+rVV10": -0.3, "r²SCAN": 6.6, "PBEsol": 1.0, "LDA": -19.5, "HSE06": 9.3}]}, {"quantity": "the best-oriented polar phase's energy over that of the polar phase in the film's named orientation, in meV per formula unit", "methods_and_checks": ["DFT, from structures that the learned potential PET-MAD proposed. Each semilocal functional has its own relaxations, and any other method is a single point on those of r²SCAN+rVV10. A film is a bulk cell, strained from its own composition's stress-free polar phase. This phase takes its lowest orientation on that plane in r²SCAN+rVV10, while the polar one that it's set against isn't turned. The other methods mostly keep that orientation, which needn't be their lowest. The nearest checks against measurements follow, for r²SCAN+rVV10. The tetragonal phase's energy over the monoclinic's at 0 K, against the heats of that change in hot HfO2 and ZrO2: 28% too high on 2 values (mark 30%); the change is 98% off. This missed our marks. Whether the dopants with which one lab found a high remanent polarisation (Y, La, Sr, Ba, Nd, Sm and Er) favour polar over monoclinic HfO2, at 6.25%, more than those with a low one (Al, Ga, In, Mg, Co and Ni): 42 of 42 pairs go the right way. This met our marks. The order within either group wasn't tested. Which way HfO2's phases move with more Y, Sr, Ba, Mg or Ce, against experiment: 5 of 6 go the right way. This met our marks. The wrong one is Mg's."], "members": [{"member": "Hf0.5Zr0.5O2", "r²SCAN+rVV10": -26.7, "r²SCAN": -25.6, "PBEsol": -25.6, "LDA": -27.0, "HSE06": -29.1}, {"member": "HfO2", "r²SCAN+rVV10": -27.4, "r²SCAN": -26.5, "PBEsol": -26.1, "LDA": -27.4, "HSE06": -36.3}, {"member": "ZrO2", "r²SCAN+rVV10": -26.3, "r²SCAN": -25.0, "PBEsol": -25.1, "LDA": -26.9, "HSE06": -22.6}], "agreement": {"margin": 2.0, "all methods": {"on_each_member's_sign": {"agree": 3, "disagree": 0}, "on_each_pair's_order": {"agree": 0, "disagree": 0, "too_close_to_tell": 3}}, "r²SCAN against r²SCAN+rVV10": {"on_each_member's_sign": {"agree": 3, "disagree": 0}, "on_each_pair's_order": {"agree": 0, "disagree": 0, "too_close_to_tell": 3}, "mean_difference": 1.1, "mean_absolute_difference_as_percent_of_the_mean_size": 4.1, "mean_absolute_difference_in_changes_between_members_as_percent_of_their_mean_size": null}, "PBEsol against r²SCAN+rVV10": {"on_each_member's_sign": {"agree": 3, "disagree": 0}, "on_each_pair's_order": {"agree": 0, "disagree": 0, "too_close_to_tell": 3}, "mean_difference": 1.2, "mean_absolute_difference_as_percent_of_the_mean_size": 4.5, "mean_absolute_difference_in_changes_between_members_as_percent_of_their_mean_size": null}, "LDA against r²SCAN+rVV10": {"on_each_member's_sign": {"agree": 3, "disagree": 0}, "on_each_pair's_order": {"agree": 0, "disagree": 0, "too_close_to_tell": 3}, "mean_difference": -0.3, "mean_absolute_difference_as_percent_of_the_mean_size": 1.1, "mean_absolute_difference_in_changes_between_members_as_percent_of_their_mean_size": null}, "HSE06 against r²SCAN+rVV10": {"on_each_member's_sign": {"agree": 3, "disagree": 0}, "on_each_pair's_order": {"agree": 0, "disagree": 0, "too_close_to_tell": 3}, "mean_difference": -2.53, "mean_absolute_difference_as_percent_of_the_mean_size": 18.7, "mean_absolute_difference_in_changes_between_members_as_percent_of_their_mean_size": null}}}, {"quantity": "the polar phase's gap, in eV", "methods_and_checks": ["DFT, from structures that the learned potential PET-MAD proposed. Each semilocal functional has its own relaxations, and any other method is a single point on those of r²SCAN+rVV10. A film is a bulk cell, strained from its own composition's stress-free polar phase. The gap counts a defect's level. The nearest checks against measurements follow. The HSE06 gap, against a film of Hf0.5Zr0.5O2: 6% too high on 1 value (mark 10%). This met our marks."], "members": [{"member": "Hf0.5Zr0.5O2", "r²SCAN+rVV10": 3.77, "r²SCAN": 3.82, "PBEsol": 3.35, "LDA": 3.32, "HSE06": 4.76}, {"member": "HfO2", "r²SCAN+rVV10": 3.86, "r²SCAN": 3.94, "PBEsol": 3.43, "LDA": 3.4, "HSE06": 4.86}, {"member": "ZrO2", "r²SCAN+rVV10": 3.74, "r²SCAN": 3.79, "PBEsol": 3.32, "LDA": 3.31, "HSE06": 4.73}], "agreement": {"margin": 0.03, "all methods": {"on_each_member's_sign": {"agree": 3, "disagree": 0}, "on_each_pair's_order": {"agree": 2, "disagree": 0, "too_close_to_tell": 1}}, "r²SCAN against r²SCAN+rVV10": {"on_each_member's_sign": {"agree": 3, "disagree": 0}, "on_each_pair's_order": {"agree": 2, "disagree": 0, "too_close_to_tell": 1}, "mean_difference": 0.06, "mean_absolute_difference_as_percent_of_the_mean_size": 1.6, "mean_absolute_difference_in_changes_between_members_as_percent_of_their_mean_size": 25.0}, "PBEsol against r²SCAN+rVV10": {"on_each_member's_sign": {"agree": 3, "disagree": 0}, "on_each_pair's_order": {"agree": 2, "disagree": 0, "too_close_to_tell": 1}, "mean_difference": -0.423, "mean_absolute_difference_as_percent_of_the_mean_size": 11.2, "mean_absolute_difference_in_changes_between_members_as_percent_of_their_mean_size": 8.3}, "LDA against r²SCAN+rVV10": {"on_each_member's_sign": {"agree": 3, "disagree": 0}, "on_each_pair's_order": {"agree": 2, "disagree": 0, "too_close_to_tell": 1}, "mean_difference": -0.447, "mean_absolute_difference_as_percent_of_the_mean_size": 11.8, "mean_absolute_difference_in_changes_between_members_as_percent_of_their_mean_size": 25.0}, "HSE06 against r²SCAN+rVV10": {"on_each_member's_sign": {"agree": 3, "disagree": 0}, "on_each_pair's_order": {"agree": 2, "disagree": 0, "too_close_to_tell": 1}, "mean_difference": 0.993, "mean_absolute_difference_as_percent_of_the_mean_size": 26.2, "mean_absolute_difference_in_changes_between_members_as_percent_of_their_mean_size": 8.3}}}, {"quantity": "the barrier to uniform reversal by the tetragonal structure, in meV per formula unit", "methods_and_checks": ["DFT, from structures that the learned potential PET-MAD proposed. Each semilocal functional has its own relaxations, and any other method is a single point on those of r²SCAN+rVV10. A film is a bulk cell, strained from its own composition's stress-free polar phase. A barrier is its top over the starting state, so it leaves out the larger climb from any lower structure on the way. Barriers have no measured values. The nearest checks against measurements follow, for r²SCAN+rVV10. The steepest slope of a uniform reversal's energy against its polarisation, on the route where it's least, against the coercive fields along c of (111) HfO2 films with Ce, Y or Zr: 7.7 times as large on 5 values (mark 50%). This missed our marks. Films switch by nuclei and moving walls."], "members": [{"member": "Hf0.5Zr0.5O2", "r²SCAN+rVV10": 48.7, "r²SCAN": 50.4, "PBEsol": 45.1, "LDA": 38.8, "HSE06": 45.7}, {"member": "HfO2", "note": "Its own record lists a doubt. In r²SCAN the band by the tetragonal structure settled on another way than in r²SCAN+rVV10, so its top (107.1 meV per formula unit) isn't counted as this route's barrier.", "r²SCAN+rVV10": 72.3, "PBEsol": 66.8, "LDA": 62.0, "HSE06": 65.5}, {"member": "ZrO2", "r²SCAN+rVV10": 33.9, "r²SCAN": 34.5, "PBEsol": 31.9, "LDA": 26.0, "HSE06": 32.2}], "agreement": {"margin": 2.0, "all methods": {"on_each_member's_sign": {"agree": 3, "disagree": 0}, "on_each_pair's_order": {"agree": 3, "disagree": 0}}, "PBEsol against r²SCAN+rVV10": {"on_each_member's_sign": {"agree": 3, "disagree": 0}, "on_each_pair's_order": {"agree": 3, "disagree": 0}, "mean_difference": -3.7, "mean_absolute_difference_as_percent_of_the_mean_size": 7.2, "mean_absolute_difference_in_changes_between_members_as_percent_of_their_mean_size": 9.1}, "LDA against r²SCAN+rVV10": {"on_each_member's_sign": {"agree": 3, "disagree": 0}, "on_each_pair's_order": {"agree": 3, "disagree": 0}, "mean_difference": -9.37, "mean_absolute_difference_as_percent_of_the_mean_size": 18.1, "mean_absolute_difference_in_changes_between_members_as_percent_of_their_mean_size": 6.2}, "HSE06 against r²SCAN+rVV10": {"on_each_member's_sign": {"agree": 3, "disagree": 0}, "on_each_pair's_order": {"agree": 3, "disagree": 0}, "mean_difference": -3.83, "mean_absolute_difference_as_percent_of_the_mean_size": 7.4, "mean_absolute_difference_in_changes_between_members_as_percent_of_their_mean_size": 13.3}, "r²SCAN against r²SCAN+rVV10": {"on_each_member's_sign": {"agree": 2, "disagree": 0}, "on_each_pair's_order": {"agree": 1, "disagree": 0}, "mean_difference": 1.15, "mean_absolute_difference_as_percent_of_the_mean_size": 2.8, "mean_absolute_difference_in_changes_between_members_as_percent_of_their_mean_size": 7.4}}}, {"quantity": "the barrier to uniform reversal across the cation planes, in meV per formula unit", "methods_and_checks": ["DFT, from structures that the learned potential PET-MAD proposed. Each semilocal functional has its own relaxations, and any other method is a single point on those of r²SCAN+rVV10. A film is a bulk cell, strained from its own composition's stress-free polar phase. A barrier is its top over the starting state, so it leaves out the larger climb from any lower structure on the way. Barriers have no measured values. The nearest checks against measurements follow, for r²SCAN+rVV10. The steepest slope of a uniform reversal's energy against its polarisation, on the route where it's least, against the coercive fields along c of (111) HfO2 films with Ce, Y or Zr: 7.7 times as large on 5 values (mark 50%). This missed our marks. Films switch by nuclei and moving walls."], "members": [{"member": "Hf0.5Zr0.5O2", "r²SCAN+rVV10": 141.8, "r²SCAN": 150.3, "PBEsol": 139.9, "LDA": 141.8, "HSE06": 163.3}, {"member": "HfO2", "r²SCAN+rVV10": 158.5, "r²SCAN": 166.8, "PBEsol": 154.9, "LDA": 156.9, "HSE06": 174.9}, {"member": "ZrO2", "r²SCAN+rVV10": 128.5, "r²SCAN": 136.8, "PBEsol": 128.4, "LDA": 131.7, "HSE06": 153.9}], "agreement": {"margin": 2.0, "all methods": {"on_each_member's_sign": {"agree": 3, "disagree": 0}, "on_each_pair's_order": {"agree": 3, "disagree": 0}}, "r²SCAN against r²SCAN+rVV10": {"on_each_member's_sign": {"agree": 3, "disagree": 0}, "on_each_pair's_order": {"agree": 3, "disagree": 0}, "mean_difference": 8.37, "mean_absolute_difference_as_percent_of_the_mean_size": 5.9, "mean_absolute_difference_in_changes_between_members_as_percent_of_their_mean_size": 0.7}, "PBEsol against r²SCAN+rVV10": {"on_each_member's_sign": {"agree": 3, "disagree": 0}, "on_each_pair's_order": {"agree": 3, "disagree": 0}, "mean_difference": -1.87, "mean_absolute_difference_as_percent_of_the_mean_size": 1.3, "mean_absolute_difference_in_changes_between_members_as_percent_of_their_mean_size": 11.7}, "LDA against r²SCAN+rVV10": {"on_each_member's_sign": {"agree": 3, "disagree": 0}, "on_each_pair's_order": {"agree": 3, "disagree": 0}, "mean_difference": 0.533, "mean_absolute_difference_as_percent_of_the_mean_size": 1.1, "mean_absolute_difference_in_changes_between_members_as_percent_of_their_mean_size": 16.0}, "HSE06 against r²SCAN+rVV10": {"on_each_member's_sign": {"agree": 3, "disagree": 0}, "on_each_pair's_order": {"agree": 3, "disagree": 0}, "mean_difference": 21.1, "mean_absolute_difference_as_percent_of_the_mean_size": 14.8, "mean_absolute_difference_in_changes_between_members_as_percent_of_their_mean_size": 30.0}}}, {"quantity": "the barrier on the lowest free path found, in meV per formula unit", "methods_and_checks": ["DFT, from structures that the learned potential PET-MAD proposed. Each semilocal functional has its own relaxations, and any other method is a single point on those of r²SCAN+rVV10. A film is a bulk cell, strained from its own composition's stress-free polar phase. A barrier is its top over the starting state, so it leaves out the larger climb from any lower structure on the way. On a free path the rows of atoms needn't reverse in step, so its barrier depends on the cell's size. The main method is r²SCAN+rVV10. The other methods have only the saddle that is highest in the main one. Barriers have no measured values. The nearest checks against measurements follow, for r²SCAN+rVV10. The steepest slope of a uniform reversal's energy against its polarisation, on the route where it's least, against the coercive fields along c of (111) HfO2 films with Ce, Y or Zr: 7.7 times as large on 5 values (mark 50%). This missed our marks. Films switch by nuclei and moving walls."], "members": [{"member": "Hf0.5Zr0.5O2", "note": "Its own record lists a doubt. In PET-MAD the free path passes through a structure 47 meV per formula unit below both polar states. The barrier that is given counts from the start, and the climb out of that structure is larger.", "r²SCAN+rVV10": 40.3, "r²SCAN": 40.2, "PBEsol": 37.6, "LDA": 39.9, "HSE06": 41.3}, {"member": "HfO2", "note": "Its own record lists a doubt. In PET-MAD the free path passes through a structure 58 meV per formula unit below both polar states. The barrier that is given counts from the start, and the climb out of that structure is larger.", "r²SCAN+rVV10": 42.6, "r²SCAN": 42.5, "PBEsol": 39.8, "LDA": 41.9, "HSE06": 43.5}, {"member": "ZrO2", "r²SCAN+rVV10": 29.8, "r²SCAN": 30.7, "PBEsol": 27.8, "LDA": 22.1, "HSE06": 28.8}], "agreement": {"margin": 2.0, "all methods": {"on_each_member's_sign": {"agree": 3, "disagree": 0}, "on_each_pair's_order": {"agree": 2, "disagree": 0, "too_close_to_tell": 1}}, "r²SCAN against r²SCAN+rVV10": {"on_each_member's_sign": {"agree": 3, "disagree": 0}, "on_each_pair's_order": {"agree": 3, "disagree": 0}, "mean_difference": 0.233, "mean_absolute_difference_as_percent_of_the_mean_size": 1.0, "mean_absolute_difference_in_changes_between_members_as_percent_of_their_mean_size": 7.8}, "PBEsol against r²SCAN+rVV10": {"on_each_member's_sign": {"agree": 3, "disagree": 0}, "on_each_pair's_order": {"agree": 3, "disagree": 0}, "mean_difference": -2.5, "mean_absolute_difference_as_percent_of_the_mean_size": 6.7, "mean_absolute_difference_in_changes_between_members_as_percent_of_their_mean_size": 6.3}, "LDA against r²SCAN+rVV10": {"on_each_member's_sign": {"agree": 3, "disagree": 0}, "on_each_pair's_order": {"agree": 2, "disagree": 0, "too_close_to_tell": 1}, "mean_difference": -2.93, "mean_absolute_difference_as_percent_of_the_mean_size": 7.8, "mean_absolute_difference_in_changes_between_members_as_percent_of_their_mean_size": 57.0}, "HSE06 against r²SCAN+rVV10": {"on_each_member's_sign": {"agree": 3, "disagree": 0}, "on_each_pair's_order": {"agree": 3, "disagree": 0}, "mean_difference": 0.3, "mean_absolute_difference_as_percent_of_the_mean_size": 2.6, "mean_absolute_difference_in_changes_between_members_as_percent_of_their_mean_size": 15.6}}}, {"quantity": "the polarisation that reverses by the tetragonal structure, in μC/cm²", "methods_and_checks": ["DFT, from structures that the learned potential PET-MAD proposed. Each semilocal functional has its own relaxations, and any other method is a single point on those of r²SCAN+rVV10. A film is a bulk cell, strained from its own composition's stress-free polar phase. The nearest checks against measurements follow, for r²SCAN+rVV10. The polarisation by the tetragonal route, against spontaneous ones inferred from Y-doped HfO2 films: 12% off on 3 values (mark 20%). This met our marks. That polarisation, against √3 times the remanent one of (111) HfO2 films with Ce, Y or Zr: 2.1 times as large on 5 values (mark 20%); the changes are 46% off; 2 of 2 go the right way. This missed our marks. A remanent value counts only the part of a film that is polar and switches."], "members": [{"member": "Hf0.5Zr0.5O2", "r²SCAN+rVV10": 55.3, "r²SCAN": 54.1, "PBEsol": 55.8, "LDA": 56.7}, {"member": "HfO2", "r²SCAN+rVV10": 55.7, "r²SCAN": 54.6, "PBEsol": 56.1, "LDA": 57.6}, {"member": "ZrO2", "r²SCAN+rVV10": 55.1, "r²SCAN": 54.0, "PBEsol": 55.6, "LDA": 55.8}], "agreement": {"margin": 0.3, "all methods": {"on_each_member's_sign": {"agree": 3, "disagree": 0}, "on_each_pair's_order": {"agree": 1, "disagree": 0, "too_close_to_tell": 2}}, "r²SCAN against r²SCAN+rVV10": {"on_each_member's_sign": {"agree": 3, "disagree": 0}, "on_each_pair's_order": {"agree": 2, "disagree": 0, "too_close_to_tell": 1}, "mean_difference": -1.13, "mean_absolute_difference_as_percent_of_the_mean_size": 2.0, "mean_absolute_difference_in_changes_between_members_as_percent_of_their_mean_size": 16.7}, "PBEsol against r²SCAN+rVV10": {"on_each_member's_sign": {"agree": 3, "disagree": 0}, "on_each_pair's_order": {"agree": 1, "disagree": 0, "too_close_to_tell": 2}, "mean_difference": 0.467, "mean_absolute_difference_as_percent_of_the_mean_size": 0.8, "mean_absolute_difference_in_changes_between_members_as_percent_of_their_mean_size": 16.7}, "LDA against r²SCAN+rVV10": {"on_each_member's_sign": {"agree": 3, "disagree": 0}, "on_each_pair's_order": {"agree": 2, "disagree": 0, "too_close_to_tell": 1}, "mean_difference": 1.33, "mean_absolute_difference_as_percent_of_the_mean_size": 2.4, "mean_absolute_difference_in_changes_between_members_as_percent_of_their_mean_size": 200.0}}}, {"quantity": "the polarisation that reverses across the cation planes, in μC/cm²", "methods_and_checks": ["DFT, from structures that the learned potential PET-MAD proposed. Each semilocal functional has its own relaxations, and any other method is a single point on those of r²SCAN+rVV10. A film is a bulk cell, strained from its own composition's stress-free polar phase. The nearest checks against measurements follow, for r²SCAN+rVV10. The polarisation by the tetragonal route, against spontaneous ones inferred from Y-doped HfO2 films: 12% off on 3 values (mark 20%). This met our marks. That polarisation, against √3 times the remanent one of (111) HfO2 films with Ce, Y or Zr: 2.1 times as large on 5 values (mark 20%); the changes are 46% off; 2 of 2 go the right way. This missed our marks. A remanent value counts only the part of a film that is polar and switches."], "members": [{"member": "Hf0.5Zr0.5O2", "r²SCAN+rVV10": 66.3, "r²SCAN": 66.8, "PBEsol": 66.2, "LDA": 67.5}, {"member": "HfO2", "r²SCAN+rVV10": 66.7, "r²SCAN": 67.3, "PBEsol": 66.4, "LDA": 67.0}, {"member": "ZrO2", "r²SCAN+rVV10": 65.2, "r²SCAN": 65.7, "PBEsol": 65.3, "LDA": 66.9}], "agreement": {"margin": 0.3, "all methods": {"on_each_member's_sign": {"agree": 3, "disagree": 0}, "on_each_pair's_order": {"agree": 1, "disagree": 1, "too_close_to_tell": 1}}, "r²SCAN against r²SCAN+rVV10": {"on_each_member's_sign": {"agree": 3, "disagree": 0}, "on_each_pair's_order": {"agree": 3, "disagree": 0}, "mean_difference": 0.533, "mean_absolute_difference_as_percent_of_the_mean_size": 0.8, "mean_absolute_difference_in_changes_between_members_as_percent_of_their_mean_size": 6.7}, "PBEsol against r²SCAN+rVV10": {"on_each_member's_sign": {"agree": 3, "disagree": 0}, "on_each_pair's_order": {"agree": 2, "disagree": 0, "too_close_to_tell": 1}, "mean_difference": -0.1, "mean_absolute_difference_as_percent_of_the_mean_size": 0.3, "mean_absolute_difference_in_changes_between_members_as_percent_of_their_mean_size": 26.7}, "LDA against r²SCAN+rVV10": {"on_each_member's_sign": {"agree": 3, "disagree": 0}, "on_each_pair's_order": {"agree": 1, "disagree": 1, "too_close_to_tell": 1}, "mean_difference": 1.07, "mean_absolute_difference_as_percent_of_the_mean_size": 1.6, "mean_absolute_difference_in_changes_between_members_as_percent_of_their_mean_size": 93.3}}}]}